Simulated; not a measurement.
{"formula": "BaNi2In", "space_group": "Pmma", "property": "electric field gradients and quadrupole couplings", "method": {"name": "r²SCAN", "program": "our DFT code", "known_error": "In our tests on 74 crystals, 83 quadrupole couplings of various elements lay typically 10% from the measured ones, and within 25% four times in five, though small ones can be far off."}, "notes": ["The gradients are for atoms at rest. Vzz is the tensor's principal value of largest size. A coupling is the size of eQVzz/h, for the isotope's tabulated quadrupole moment Q (Stone, IAEA, INDC(NDS)-0833, 2021). A site's number counts its element's sites in the structure's order.", "Spin–orbit coupling is left out, which can move the gradients at and beside In. In our tests it moved some heavy elements' by next to nothing, and Bi's in Bi₂Se₃ by over half."], "caution": "Some of these results are doubtful; see the notes after them.", "structure": {"cell": {"a": 5.501, "b": 4.074, "c": 7.867}, "sites": [["Ba", "2e", 0.25, 0, 0.3093], ["Ni", "2b", 0, 0.5, 0], ["Ni", "2e", 0.25, 0, 0.9366], ["In", "2f", 0.25, 0.5, 0.722]], "relaxed_in": "r²SCAN", "starting_structure": "a calculated one from the Open Quantum Materials Database"}, "values": {"sites": {"Ba": {"Vzz_1e21_V_per_m2": 2.56, "asymmetry": 0.81, "isotope": "137Ba", "quadrupole_coupling_size_MHz": 14.6, "highest_NQR_line_MHz": 8.05}, "Ni1": {"Vzz_1e21_V_per_m2": 2.24, "asymmetry": 0.05, "isotope": "61Ni", "quadrupole_coupling_size_MHz": 8.79, "highest_NQR_line_MHz": 4.4}, "Ni2": {"Vzz_1e21_V_per_m2": 3.07, "asymmetry": 0.03, "isotope": "61Ni", "quadrupole_coupling_size_MHz": 12.0, "highest_NQR_line_MHz": 6.01}, "In": {"Vzz_1e21_V_per_m2": -12.5, "asymmetry": 0.3, "Vzz_axis": "along c", "isotope": "115In", "quadrupole_coupling_size_MHz": 234, "highest_NQR_line_MHz": 38.7}}}, "ground_state": {"method": "r²SCAN", "program": "our DFT code", "energy_above_hull_meV_per_atom": 137, "magnetic_order": "none"}, "notes_on_the_results": {"notes": ["By Löwdin's projections, In's p orbital along the axis of Vzz holds 0.86 electrons, and the two across it 0.68 each on average. These counts move charge from anions to cations, so they compare only between sites with like neighbours, and to about 0.03 electron. In our tests an imbalance of under 0.2 electron followed the gradient poorly.", "The gradient at Ni1 and Ni2 is less sure than the known error says. In our repeats of gradients over 0.3 × 10²¹ V/m² that passed our other checks, our DFT code's and VASP's sizes differed by over a quarter at 17 of 48 sites of Ni and 12 of 44 of Ir, against 4% of all others.", "At Ba, Ni1 and Ni2, a coarser mesh of k-points may change the gradient by up to a quarter, or by 0.04 × 10²¹ V/m² where it is small.", "Where the asymmetry is near 1, Vzz's sign and axis say little."]}, "run_times": {"this_property": ["Our DFT code, r²SCAN single point with electric field gradients, 2 runs (8 atoms): 24 s (1,056 k-points) and 56 s (2,288 k-points) on 16 vCPUs (Intel Xeon).", "Our DFT code, r²SCAN single point (8 atoms, 500 k-points): 55 s on 4 vCPUs (Intel Xeon).", "Together these used 25 vCPU-minutes."]}}